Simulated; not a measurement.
{"property": "core-level binding energies and their shifts (XPS)", "surface": "hydroxylated wurtzite ZnO(0001), with 5.6 bridging OH per nm²", "species": "H2O2 (hydrogen peroxide), after a reaction on the surface. It is split into HO2 (bonded to the surface's Zn) and H (bonded to the surface's O). Within the adsorbate 1 O–H bond opened. Within the slab 6 Zn–O bonds opened.", "structure_from": "r²SCAN+rVV10 in our DFT code relaxed it, after a search with a learned potential. That search was for the whole adsorbate and met this product on the way, so other products may lie lower, and the barrier to it wasn't calculated. In that functional it lies at -1.72 eV from the clean slab and the free adsorbate.", "series": ["Core levels of the products of the adsorption of oxidants on hydroxylated wurtzite ZnO(0001), with 5.6 bridging OH per nm², changing the oxidant", "Core levels of the products of the adsorption of H2O2 on hydroxylated (0001) faces of semiconductors, changing the compound", "Core levels of the products of the adsorption of H2O2 on hydroxylated crystalline oxides, changing the oxide"], "slab": "The slab was cut from the bulk crystal, with 4 bilayers, of which the lowest 2 are held. It has one OH for every two top Zn, at places that were sought with the learned potential PET-MAD and ranked in r²SCAN+rVV10. Its back has H on half of the O, which fills its bands. Here its cell has 14 H, 56 O and 48 Zn in all, on 1.08 nm², which makes 0.92 of the added species per nm². The slab is undoped, so the field of the crystal's spontaneous polarisation isn't screened by carriers.", "definition": "A binding energy is the energy that takes one electron out of that atom's core shell, with the other electrons relaxed and the nuclei held, as in the main line of an X-ray photoelectron spectrum (XPS). It counts from the clean face's vacuum level, with the substrate's own lines held where they are on the clean face, as spectra are aligned in practice. A measured spectrum counts from the sample's Fermi level, and so lies several eV lower, so it's the distances between the lines here, the substrate's included, that compare with one. A shift is this line less the other, so that a positive one is a higher binding energy. Its initial-state part is the change in the depth of the shell's Kohn–Sham level without a hole, and its final-state part is the rest, which is negative where the hole is better screened. Satellites, multiplets and vibrations are left out.", "method": "Plane-wave PAW DFT in VASP 6.6.1, in r²SCAN, HSE06 and PBEsol, all on that one structure, with a cutoff of 450 eV, real-space projectors, Gaussian smearing of 0.05 eV, the Γ point, and the Coulomb kernel cut off across the vacuum. The PAW files are H, O and Zn. Each energy is the difference of two self-consistent total energies, with and without the hole (ΔSCF). The hole is spherical and has no spin, and the rest of the core is frozen. The runs have no spin. The electron leaves the slab. Our own classical correction turns the thin slab, with a hole in every cell, into a thick solid with one hole. It treats the hole as a charge in a layered dielectric (after Komsa and Pasquarello, Phys. Rev. Lett. 110, 095505, 2013), whose permittivity is the slab's own answer to a field in r²SCAN. With a hole the bands' fillings are held, with few or no empty bands, so VASP's warnings of too few bands and of their order are expected. The energy is minimised until a step gains under 3 meV, or for at most 16 steps (twice, if those still gain over 30), in PBEsol from the ground state's orbitals, and then in each other functional from the last one's. That aims at the state which grows out of the ground state, though where the hole pulls an empty level down, electrons can drift into it. Charges are Bader's, from critic2, and count the hole's own. They're only a rough guide to a shift, since a hole makes its atom's basin swell, and the border between two atoms of one element moves easily. So a species' gain of Bader electrons overstates what the hole draws from the slab, most of all where its atom is bonded to the surface. A bond here is a distance within about 0.4 Å of the sum of two covalent radii.", "scale": "The calculation gives only differences, so each functional is made to match one measured line of each element, which no shift depends on: O 1s at 539.9 eV in H2O gas (as given by Ozaki et al., 2016); Zn 2p3/2 at 1021.8 eV from the Fermi level in zinc (as given by the X-Ray Data Booklet), with HSE06 made to match r²SCAN on ZnMe2 gas instead. ", "known_errors": "Our lab check was on OH, water and small molecules on oxides, half of them on TiO₂. r²SCAN missed 14 measured shifts between two lines of one element in one sample by 0.30 eV on average, or 11% of their mean size (HSE06 by 0.31 eV and PBEsol by 0.29 eV), and by 1.1 at most, and had the right sign in 14 of the 14 of 0.2 eV or more. It missed 4 distances between lines of unlike elements by 0.34 eV on average, or 0.16% (HSE06 by 0.26 eV and PBEsol by 0.53 eV), and by 0.5 at most. That met our own marks. The scale of Zn is set in a metallic crystal, and carries over to other materials less well. On such scales r²SCAN's binding energies of gases were off from measurements by -0.1 to +0.1 eV for Sn, -1.2 to -0.3 eV for Ti, -1.1 to -0.3 eV for Cr, +0.3 to +0.4 eV for Fe and +0.2 to +0.9 eV for Co (at most 0.3%), and no other element was tested. A distance between such a line and another element's has that error too, and shifts between like compounds should be surer. On the molecules by which we chose the PAW files, r²SCAN's shifts differed on average from those of all-electron PySCF, whose whole core relaxes, by 0.03 eV for O (2%; 8 molecules; 0.05 eV in the final-state part alone) and 0.14 eV for Zn (6%; 3 molecules; 0.29 eV in the final-state part alone). In tests on a few insulators and semiconductors, a line moved by 0.03 eV on average and 0.16 at most with the holes twice as far apart, at the same coverage (21 holes, in PBEsol); by 0.03 eV on average and 0.10 at most with a thicker slab (9 holes, in PBEsol); by 0.01 eV on average and 0.08 at most with a finer k-mesh (15 holes, in PBEsol); by 0.03 eV on average and 0.13 at most with a cutoff of 600 eV and exact projectors (9 holes, in r²SCAN). Between our thin slabs of one compound, the distance of the substrate's own lines from each other varies by up to about 0.4 eV (0.7 in SrTiO₃). No shift of a surface species from a free molecule was checked against measurements, and such a one also has the error of the face's vacuum level. The lines are for this coverage, and include the field of the species in the other cells. In three PBEsol tests outside metals, a quarter of the coverage moved a line by 0.14 to 0.37 eV, or 14 to 27% of the species' change to the vacuum level. A line also depends on its structure: bonds 0.02 Å shorter moved one molecule's Hf 4f by 0.22 eV.", "not_calculated": "The lines of 2 further sorts of atom in or beside the species.", "substrate": {"about": "Its own lines are of a hole on one atom near the clean slab's middle, which is only 5 Å under its outermost atoms, moved by their initial-state shifts to the mean of that element's atoms there.", "doubt": "This polar slab has a field of its own, which tilted the inner levels by about 0.14 eV a bilayer in a PBEsol test of one ending. That lowers the top's lines against the substrate's own by roughly 0.2 eV, which isn't taken out, and can be most of a shift.", "binding_energy_eV": {"Zn 2p3/2": {"r²SCAN": 1024.07, "HSE06": 1024.06, "PBEsol": 1024.09}, "O 1s": {"r²SCAN": 533.28, "HSE06": 533.11, "PBEsol": 533.52}}, "standard_deviation_of_those_atoms'_levels_in_r²SCAN_eV": {"Zn": 0.13, "O": 0.07}, "electronic_permittivity_in_the_slab's_middle_in_r²SCAN": 4.6, "change_of_the_vacuum_level_from_the_clean_face's_in_r²SCAN_eV": 1.41}, "lines": [{"line": "O 1s", "atom": "O1", "which_is": "O in HO2, bonded to O, and to Zn of the surface", "atoms_like_it_with_itself": 1, "bond_lengths_ang": {"O": [1.48], "surface Zn": [1.99]}, "hydrogen_bonds": ["accepted from O, 1.53 Å from the H"], "height_over_the_clean_face's_outermost_heavy_atom_ang": 0.6, "doubt": "Its energy was slow to settle, probably as electrons drifted into a level that the hole pulls down. So every functional's value may include some or all of that transfer, and a measured line may be split, or lie higher. ", "binding_energy_eV": {"r²SCAN": 534.68, "HSE06": 534.71, "PBEsol": 534.83}, "shifts": [{"from": "the substrate's own line", "eV": {"r²SCAN": 1.41, "HSE06": 1.6, "PBEsol": 1.31}, "initial-state_part_in_r²SCAN_eV": 0.66, "final-state_part_in_r²SCAN_eV": 0.75}, {"from": "free H2O2's O bonded to H and O", "eV": {"r²SCAN": -6.19, "HSE06": -6.18, "PBEsol": -6.14}, "initial-state_part_in_r²SCAN_eV": -3.04, "final-state_part_in_r²SCAN_eV": -3.15}], "in_r²SCAN": {"bader_charge_without_and_with_the_hole_e": [-0.65, -0.35], "species'_gain_of_bader_electrons_with_the_hole": 0.43, "correction_for_the_hole's_images_already_included_eV": 2.99}}, {"line": "O 1s", "atom": "O2", "which_is": "O in HO2, bonded to H and O, and to Zn of the surface", "atoms_like_it_with_itself": 1, "bond_lengths_ang": {"H": [1.06], "O": [1.48], "surface Zn": [2.09]}, "hydrogen_bonds": ["accepted from O, 2.18 Å from the H", "donated to O, 1.43 Å from the H"], "height_over_the_clean_face's_outermost_heavy_atom_ang": 0.6, "binding_energy_eV": {"r²SCAN": 535.6, "HSE06": 535.56, "PBEsol": 535.72}, "shifts": [{"from": "the substrate's own line", "eV": {"r²SCAN": 2.33, "HSE06": 2.45, "PBEsol": 2.19}, "initial-state_part_in_r²SCAN_eV": 1.34, "final-state_part_in_r²SCAN_eV": 0.99}, {"from": "free H2O2's O bonded to H and O", "eV": {"r²SCAN": -5.28, "HSE06": -5.33, "PBEsol": -5.25}, "initial-state_part_in_r²SCAN_eV": -2.35, "final-state_part_in_r²SCAN_eV": -2.93}], "in_r²SCAN": {"bader_charge_without_and_with_the_hole_e": [-0.76, -0.46], "species'_gain_of_bader_electrons_with_the_hole": 0.36, "correction_for_the_hole's_images_already_included_eV": 3.01}}, {"line": "Zn 2p3/2", "atom": "Zn3", "which_is": "surface Zn bonded to 3 O, and to O of the species", "atoms_like_it_with_itself": 1, "bond_lengths_ang": {"O": [1.98, 1.98, 2.01], "species O": [1.99]}, "height_over_the_clean_face's_outermost_heavy_atom_ang": -1.2, "binding_energy_eV": {"r²SCAN": 1024.18, "HSE06": 1024.23, "PBEsol": 1024.15}, "shifts": [{"from": "the substrate's own line", "eV": {"r²SCAN": 0.11, "HSE06": 0.17, "PBEsol": 0.06}, "initial-state_part_in_r²SCAN_eV": -0.08, "final-state_part_in_r²SCAN_eV": 0.19}], "in_r²SCAN": {"bader_charge_without_and_with_the_hole_e": [1.28, 1.86], "correction_for_the_hole's_images_already_included_eV": 2.8}}, {"line": "O 1s", "atom": "O4", "which_is": "surface O bonded to 2 H and Zn", "atoms_like_it_with_itself": 1, "bond_lengths_ang": {"H": [0.97, 1.03], "Zn": [2.02]}, "hydrogen_bonds": ["donated to O, 2.24 Å from the H", "donated to O, 2.18 Å from the H", "donated to O, 1.53 Å from the H"], "height_over_the_clean_face's_outermost_heavy_atom_ang": 0.5, "binding_energy_eV": {"r²SCAN": 535.97, "HSE06": 535.93, "PBEsol": 535.92}, "shifts": [{"from": "the substrate's own line", "eV": {"r²SCAN": 2.69, "HSE06": 2.82, "PBEsol": 2.39}, "initial-state_part_in_r²SCAN_eV": 0.89, "final-state_part_in_r²SCAN_eV": 1.8}], "in_r²SCAN": {"bader_charge_without_and_with_the_hole_e": [-1.32, -0.85], "correction_for_the_hole's_images_already_included_eV": 3.01}}, {"line": "O 1s", "atom": "O5", "which_is": "surface O bonded to H and Zn", "atoms_like_it_with_itself": 1, "bond_lengths_ang": {"H": [0.96], "Zn": [1.93]}, "hydrogen_bonds": ["accepted from O, 1.43 Å from the H"], "height_over_the_clean_face's_outermost_heavy_atom_ang": 0.7, "binding_energy_eV": {"r²SCAN": 534.23, "HSE06": 534.12, "PBEsol": 534.32}, "shifts": [{"from": "the substrate's own line", "eV": {"r²SCAN": 0.96, "HSE06": 1.01, "PBEsol": 0.8}, "initial-state_part_in_r²SCAN_eV": -0.47, "final-state_part_in_r²SCAN_eV": 1.43}], "in_r²SCAN": {"bader_charge_without_and_with_the_hole_e": [-1.26, -0.78], "correction_for_the_hole's_images_already_included_eV": 3.05}}, {"line": "Zn 2p3/2", "atom": "Zn6", "which_is": "surface Zn bonded to 4 O, and to O of the species", "atoms_like_it_with_itself": 1, "bond_lengths_ang": {"O": [2.01, 2.01, 2.02, 2.25], "species O": [2.09]}, "height_over_the_clean_face's_outermost_heavy_atom_ang": -1.2, "binding_energy_eV": {"r²SCAN": 1024.14, "HSE06": 1024.17, "PBEsol": 1024.11}, "shifts": [{"from": "the substrate's own line", "eV": {"r²SCAN": 0.07, "HSE06": 0.11, "PBEsol": 0.02}, "initial-state_part_in_r²SCAN_eV": -0.27, "final-state_part_in_r²SCAN_eV": 0.34}], "in_r²SCAN": {"bader_charge_without_and_with_the_hole_e": [1.33, 1.91], "correction_for_the_hole's_images_already_included_eV": 2.81}}], "agreement_of_the_functionals": {"shifts_whose_sign_they_agree_on": 6, "shifts_whose_sign_they_disagree_on": 0, "other_shifts_within_0.1_eV_of_zero_in_one_or_more": 2, "their_mean_span": "0.19 eV, or 8% of the shifts' mean size"}, "clean_face's_top_atoms'_binding_energies_in_r²SCAN_eV": ["O bonded to H and 3 Zn, 0.0 Å deep: 534.63", "Zn bonded to 5 O, 1.1 Å deep: 1024.53", "Zn bonded to 4 O, 1.4 Å deep: 1024.38", "O bonded to 4 Zn, 1.7 Å deep: 533.29", "O bonded to 4 Zn, 2.1 Å deep: 533.06"], "structure": {"about": "In Å, with z along the outward normal. The atoms with lines are numbered, and the rest of the species and the slab's nearest atoms follow.", "cell_ang": [[11.174, 0.0, 0.0], [-5.587, 9.677, 0.0], [0.0, 0.0, 22.0]], "atoms": ["O1 0.00 0.00 0.00", "O2 -0.51 1.39 0.00", "Zn3 -0.28 -0.68 -1.85", "O4 2.44 0.71 -0.10", "O5 -2.97 1.15 0.05", "Zn6 -0.38 2.48 -1.77", "H -1.55 1.25 0.15", "H -3.34 0.51 0.66", "H 2.66 1.59 0.25", "H 1.46 0.46 0.10", "Zn -3.14 0.79 -1.84", "O 0.60 0.92 -2.61", "O -2.15 -0.79 -2.51", "O 0.73 -2.33 -2.39", "O 0.73 4.05 -2.37", "O -2.21 2.35 -2.61", "Zn 2.47 0.81 -2.12", "O -1.40 4.13 -0.62", "H -1.20 -2.32 0.13", "H -1.47 3.98 0.33", "O -1.53 -3.01 -0.47", "Zn -2.96 4.02 -1.92", "O -1.71 -6.35 -0.45", "O 3.44 -0.76 -2.70", "Zn -0.40 5.63 -1.72", "Zn -2.89 -2.52 -1.90", "Zn 0.68 4.04 -4.36", "O -5.08 0.80 -2.33", "Zn 0.69 -2.39 -4.40", "Zn 0.64 0.85 -4.53", "Zn -0.35 -3.92 -1.85"]}, "run_times": ["the ground state of a slab in VASP, in PBEsol and then r²SCAN and then HSE06, with its answer to a field (118 atoms): 2,166 s on 16 vCPUs (AMD EPYC).", "a core hole of a slab in VASP, in PBEsol and then r²SCAN and then HSE06, 6 runs (118 atoms): 1,247 to 2,302 s each on 16 vCPUs (AMD EPYC, Intel Xeon)."]}